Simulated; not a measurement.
{"film": "amorphous In–Ga–Zn oxide (In:Ga:Zn = 4:2:3)", "defect": "one H in an oxygen vacancy", "method": "Plane-wave PAW DFT in VASP 6.6.1, with the potentials In_d, Ga_d_GW, Zn, O and H, at 450 eV, in a periodic amorphous cell of about 72 metal atoms, made self-consistent at the one k-point (¼, ¼, ¼). Each run begins with a rough one in PBEsol, which in a charged cell gives a BRMIX warning, as it starts from neutral atoms. Every run is a single point at a structure that r²SCAN relaxed in our DFT code, in a cell that a learned potential had quenched. A defect's structure is a minimum from a search about one site. It needn't be the lowest there, nor its charge the stable one. The cell has one defect for about 100 O, and a uniform background cancels any charge. Its O are matched to the perfect film's by the least movement, which also names any vacant site, and a distance from the defect is from the nearest of that site and its H. r²SCAN and LAK are meta-GGAs, and HSE06 is a screened hybrid. A shift is a core electron's binding energy, as XPS sees it, less its element's mean in the perfect cell. An initial-state shift has no hole, and is that of the depth of r²SCAN's 1s level, for the metals too. A shift with the hole comes from the cost in total energy of taking an electron from one atom's O 1s, In 3d, Ga 2p or Zn 2p shell and out of the cell, while the valence electrons relax, without spin, and the atoms and the other core electrons are held. That cost less the 1s level's depth is set against its mean over eight O, or two atoms of that metal, drawn at random from the perfect cell, and the difference is added to the initial-state shift. A defect's cell is aligned with the perfect one on the levels of the half of the atoms that lie furthest from the defect. The atoms described are any hydroxyl's O, the nearest metal to any H on metal and, where electrons are trapped, the nearby metal or pair of metals whose spheres gain most s electrons in r²SCAN. Beside an H, those must also match the metals that hold the electrons in our DFT code. If that leaves no O or no metal, the most changed one is added, which is that within 4 Å whose 1s level the defect moves most, up or down. In, Ga and Zn count as bonded to O within 2.65, 2.35 and 2.5 Å, and to H within 2.45, 2.2 and 2.25, and H to O within 1.3.", "film's_making": "The film is modelled by 6 cubic, periodic and stoichiometric cells of 168 atoms, with no surface and no hydrogen of their own. A learned potential cooled each from a melt, at 10 K/ps from 1,900 to 700 K, at no pressure. 2 more of this film's cells were dropped for beginning to crystallise. r²SCAN relaxed the cells to zero pressure, though a cube keeps a shear stress of about 1 GPa, and aged them: it put a vacancy (neutral, and +2) or a proton at each O, or a hydride beside each metal atom, relaxed, undid that and relaxed again, and kept any form that was over 0.04 eV lower with no O–O or metal–metal bond. A wider search can still find lower ones. A sputtered or ALD film isn't made so, and its structure may differ.", "known_errors": "An initial-state shift can have the wrong sign beside a defect: in our first 450 or so defects, r²SCAN's hole added 0.4 to 1.0 eV at a hydroxyl, and took 0.3 to 1.0 eV from a metal with trapped electrons, 0.2 ± 0.1 from a hydride's metal and 0.1 ± 0.2 from an O beside a vacancy. Beside a charged defect that was alone, with no free carriers, the shifts would be roughly 0.2 eV higher for each positive charge and lower for each negative one, which can be 100% of them, and that isn't added. The few drawn atoms leave the zero of the shifts with a hole unsure by about 0.04 eV, or 8% of a shift of 0.5 eV. In five defects' cells, a cutoff of 600 eV or four k-points moved r²SCAN's shifts by at most 0.01 eV, or 2% of their mean size. Between gases, such shifts were within about 5% of those of PySCF with all electrons, though each metal had only two or three gases. No larger cell was tried, and no second code has repeated a film.", "lab_check": "Against hydroxyls' measured O 1s shifts in eight crystalline hydroxides and oxyhydroxides, r²SCAN's were 14% (0.16 eV) off on average, mostly too small, which passes our bar of 25%. LAK's and HSE06's were 12% off. In amorphous InGaZnO₄, ZnGa₂O₄ and ZnAl₂O₄, seven separations of O 1s from a metal's line, less the same in that metal's own oxide, were 92% (0.23 eV) off in r²SCAN, which misses that bar, though the sources themselves scatter by 0.1 to 0.3 eV. The shifts of metal–metal bonds in GaSe and InSe had the right sign and were 33% too small, but are too few for a test. No shift at a vacancy or a hydride was checked.", "series": "XPS shifts: single H atoms in oxygen vacancies in amorphous In–Ga–Zn oxide (In:Ga:Zn = 4:2:3)", "cell": {"name": "cell 2, site 107", "atoms_with_no_defect": "In32 Ga16 Zn24 O96", "side_Å": 12.93, "film's_density_g/cm³": 6.04}, "charge": "−1", "hydrogen_is": "H on metal", "metals_about_the_vacant_site_in_the_perfect_film": "InGaZn2", "atoms_within_4_Å_of_the_defect_or_described_below,_by_their_numbers_in_this_cell,_xyz_in_Å": "the vacant site: 0.14 2.76 -2.51; H 167: 0.00 0.00 0.00; Zn 71: 1.15 -0.76 -0.77; Zn 51: -0.69 1.42 -2.97; Ga 42: -0.54 1.66 0.17; In 9: 1.15 3.25 -4.20; In 17: -1.82 3.65 -2.24; Zn 63: 1.87 3.23 -1.03; O 101: -1.67 1.07 -1.26; O 127: -0.07 -1.54 1.89; O 130: 2.66 2.51 -2.73; O 103: -1.28 1.31 1.85; O 110: 1.29 2.24 0.54; Ga 40: -1.46 -0.45 2.23; O 122: 2.60 -0.67 0.59; O 114: -1.14 3.46 -0.16; O 77: 1.08 5.12 -0.98; O 109: -2.59 2.27 -3.73; Zn 62: 1.75 -1.10 2.31; O 75: 0.80 -2.58 -1.51; O 135: 0.89 5.32 -4.17; O 87: -0.31 2.54 -5.61; O 118: 2.08 -0.38 -2.40; In 18: -2.97 -0.61 -1.04; O 99: -0.33 -0.02 -4.08; O 125: -2.94 -0.83 1.11; Zn 52: 2.95 1.11 1.26; O 107: -1.87 5.74 -2.52; In 7: 0.20 6.45 -2.56; O 138: 2.06 0.75 3.03; Zn 60: 1.26 2.60 2.68; Ga 32: -0.23 -3.35 2.15", "about_this_form": ["A wider search in r²SCAN has since found a lower form at this site and charge.", "In r²SCAN this form's highest filled level lies over the conduction edge or within 0.3 eV of it, so in a larger cell the band may take its electrons.", "Its H is bonded as at charge +1, and metals nearby trap the two further electrons. Except in Ga-rich films with no In, such forms nearly always lie over their site's form at +1 in HSE06, even with the Fermi level at the conduction edge."], "atoms": [{"line": "O 1s of atom 101", "is": "the most changed O within 4 Å", "neighbours_(and_how_many_O_each_metal_has)": "Ga at 1.91 Å (4 O), Zn at 2.00 Å (3 O), In at 2.13 Å (5 O)", "from_the_defect_Å": 2.35, "in_the_perfect_film": "Ga at 1.88 Å (4 O), Zn at 2.05 Å (4 O), Zn at 2.06 Å (5 O), In at 2.41 Å (5 O)", "moved_from_there_Å": 1.32, "initial-state_shift_in_r²SCAN_eV": -0.11, "of_which_the_change_from_the_perfect_film_eV": -0.95, "shift_with_the_hole_eV": {"r²SCAN": -0.37, "LAK": -0.39, "HSE06": -0.38}}, {"line": "Zn 2p of atom 71", "is": "the nearest metal to an H on metal", "neighbours": "O at 1.92, 1.99 and 2.00 Å; H at 1.58 Å; nearest metal In at 3.02 Å", "from_the_defect_Å": 1.58, "in_the_perfect_film": "O at 1.94, 1.95, 2.06, 2.15 and 2.42 Å; nearest metal Zn at 2.76 Å", "moved_from_there_Å": 0.39, "initial-state_shift_in_r²SCAN_eV": 0.24, "of_which_the_change_from_the_perfect_film_eV": -0.04, "shift_with_the_hole_eV": {"r²SCAN": -0.08, "LAK": -0.13, "HSE06": -0.12}}, {"line": "Zn 2p of atom 51", "is": "a metal with a share of the trapped electrons", "neighbours": "O at 1.86, 2.00 and 2.21 Å; nearest metal In at 2.60 Å", "from_the_defect_Å": 1.64, "in_the_perfect_film": "O at 1.87, 1.97, 2.03 and 2.05 Å; nearest metal Zn at 2.76 Å", "moved_from_there_Å": 1.21, "s_electrons_gained_in_r²SCAN": 0.07, "initial-state_shift_in_r²SCAN_eV": 0.99, "of_which_the_change_from_the_perfect_film_eV": 0.91, "shift_with_the_hole_eV": {"r²SCAN": 0.18, "LAK": 0.12, "HSE06": 0.13}}, {"line": "In 3d of atom 17", "is": "a metal with a share of the trapped electrons", "neighbours": "O at 2.11, 2.12, 2.17 and 2.20 Å; nearest metal Zn at 2.60 Å", "from_the_defect_Å": 2.17, "in_the_perfect_film": "O at 2.04, 2.11, 2.13, 2.18 and 2.19 Å; nearest metal Zn at 3.07 Å", "moved_from_there_Å": 0.06, "s_electrons_gained_in_r²SCAN": 0.07, "initial-state_shift_in_r²SCAN_eV": 0.47, "of_which_the_change_from_the_perfect_film_eV": 0.35, "shift_with_the_hole_eV": {"r²SCAN": -0.07, "LAK": -0.1, "HSE06": -0.09}}], "other_atoms_within_4_Å": {"columns": "the atom (and its neighbours), its distance from the defect in Å, its initial-state shift in r²SCAN, and the change in that from the perfect film, in eV", "rows": ["Ga 42 (4 O and 1 H, was 4 O) 1.76 0.17 -0.13", "In 9 (4 O, was 5 O) 2.03 0.27 0.37", "Zn 63 (4 O, was 5 O) 2.33 0.49 0.40", "O 127 (Ga2Zn, was Ga2Zn2) 2.44 0.23 -0.56", "O 130 (In2GaZn) 2.54 0.23 0.32", "O 103 (InGa2) 2.60 0.24 -0.17", "O 110 (GaZn3) 2.64 0.36 -0.12", "Ga 40 (4 O) 2.71 0.12 -0.14", "O 122 (Zn4) 2.75 -0.01 -0.16", "O 114 (In2GaZn) 2.77 0.22 -0.25", "O 77 (In3Zn) 2.97 0.24 0.14", "O 109 (In3Zn, was In3) 3.03 0.22 0.47", "Zn 62 (4 O) 3.10 -0.15 -0.22", "O 75 (In3Zn) 3.10 -0.04 -0.19", "O 135 (In3) 3.14 -0.26 0.07", "O 87 (In2Ga) 3.14 -0.27 0.10", "O 118 (InGaZn, was InGaZn2) 3.20 -0.51 -0.40", "In 18 (5 O) 3.20 0.27 -0.35", "O 99 (InGaZn) 3.23 -0.33 0.17", "O 125 (In2GaZn) 3.25 0.46 -0.20", "Zn 52 (4 O) 3.39 0.24 0.01", "O 107 (In2Ga) 3.60 0.36 -0.04", "In 7 (6 O) 3.69 -0.18 0.06", "O 138 (InZn3) 3.74 -0.42 -0.02", "Zn 60 (5 O) 3.94 0.02 0.00", "Ga 32 (4 O) 3.98 -0.28 -0.18"]}, "initial-state_shifts_in_r²SCAN_of_the_cell's_95_O": {"mean_change_from_the_perfect_film_of_the_17_within_4_Å_eV": -0.11, "greatest_eV": {"here": 0.7, "at_the_same_sites_in_the_perfect_film": 0.83}, "number_over_+0.8_eV": {"here": 0, "at_the_same_sites_in_the_perfect_film": 1}}, "rough_addition_to_the_shifts_beside_the_defect_if_it_were_alone,_with_no_background_or_free_carriers,_as_a_point_charge_in_the_film's_calculated_static_permittivity_eV": -0.2, "mean_seconds_for_one_hole_on_16_vCPUs,_with_the_last_two_starting_from_r²SCAN's_orbitals": {"the start in PBEsol": 224, "r²SCAN": 413, "LAK": 552, "HSE06": 2596}, "run_times": ["r²SCAN ground state, with core levels and field gradients, in VASP, 2 runs (168 atoms): 467 to 508 s each on 16 vCPUs (Intel Xeon).", "single points with a core hole in r²SCAN, then LAK, then HSE06, in VASP, 4 runs (168 atoms): 2,605 to 4,375 s each on 16 vCPUs (AMD EPYC, Intel Xeon).", "LAK ground state, with core levels and field gradients, in VASP (168 atoms): 988 s on 16 vCPUs (AMD EPYC).", "HSE06 ground state, with core levels and field gradients, in VASP (168 atoms): 2,314 s on 16 vCPUs (AMD EPYC)."]}